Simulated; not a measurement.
{"property": "formation energy and charge levels of a defect in a 2D semiconductor or insulator", "host": "monolayer WSe₂ (2H) under 2% biaxial tension", "formula": "WSe2", "defect": "Hf on a site of W", "symbol": "Hf_W", "series": ["Atoms on a site of W, in monolayer WSe₂ under 2% biaxial tension, with what is put in changing", "Hf_W in monolayer WSe₂, with the biaxial strain changing"], "method": "Plane-wave PAW DFT in our DFT code, on a free-standing monolayer that repeats only in its plane, with no symmetry and no vibrations. r²SCAN+rVV10 made 60 rough relaxations in a cell of 48 sites at one k-point, from different sites, remade bonds, random moves and net spins, and from the lowest neutral shapes among 120 relaxations in a learned potential. The search had no starts from the learned potential PET-MAD. In 3,051 other cases its starts gave a neutral form over 0.1 eV (4% of a typical gap) below the other first starts' in 1.0%, and such a form of another defect in 2.4%. That test covered only neutral states. r²SCAN+rVV10 relaxed the lowest few at each charge in the main cell of 108 sites at Γ, and HSE06, which has no dispersion here, relaxed the lowest few of those, and each charge's shape at the next. r²SCAN+rVV10 also tried HSE06's lowest. rev-vdW-DF2 relaxed only r²SCAN+rVV10's lowest, or failing that HSE06's. Each of these three functionals has its own lattice, which is strained and held. Forces were brought under 0.025 eV/Å. The charges from −2 to +2 were tried. The screened hybrid is a single point on HSE06's structure. It is r²SCAN with a share of exact exchange that follows the sheet's calculated screening, from 6% at short range to 100% at long range. Spin–orbit coupling is only in the values that name it, which are single points with any moment along the normal. Each listed charge's lowest state in the main cell was tested by our DFT code's search for lower electronic states. A charged cell is corrected to a lone defect by our own form of the dielectric-slab correction (after Komsa and others, Phys. Rev. X 4, 031044), with r²SCAN+rVV10's static polarisabilities and the far atoms' potentials.", "lab_check_and_known_error": "This kind missed its lab check for levels, sites and ionisation energies, and passed it for the type of doping. The levels were measured by tunnelling in Mo and W dichalcogenides on substrates, while these sheets are free, and are themselves uncertain by 0.1 to 0.35 eV. With spin–orbit shifts added, HSE06's one-electron levels missed 21 measured depths by 0.30 eV on average (14% of the gap, against a mark of 10%), mostly by being shallower, and ordered 87% of clearly different pairs rightly. Its charge transition levels missed 12 by 0.29 eV (15%), the screened hybrid's by 0.27 (14%), and both ordered only 55% rightly. HSE06 had the measured type of doping in 24 of 26 cases, and the site, shape or spin in 10 of 14, some of them measured on thicker crystals, and two hosts' ionisation energies missed by 3% on average. Before doubtful measurements were set aside those were 25 of 29, 10 of 15 and, for three hosts, 6%. No formation energy was checked against a measurement. In r²SCAN+rVV10, and mostly in Mo and W dichalcogenides, a cell about twice as large moved formation energies and levels by 0.02 eV on average (under 1% of the mean energy or gap), though a shallow carrier's can move by 0.2. In that functional VASP repeated 49 formation energies to 0.02 eV on average (0.7% of their mean size), and 99 levels to under 0.01 eV (0.3% of the gap). In 59 cases from across this kind, a search with three times the starts found an HSE06 state that was over 0.1 eV lower (4% of a typical gap) at 10 of 195 charges, by up to 0.85 eV, though at none in a Mo or W dichalcogenide.", "definitions": "A defect counts as named while its guests stay near their sites and no other atom leaves its own by most of a bond. Other defects of the same atoms, such as swaps, weren't searched in full. Charge transition levels are thermodynamic, between the lowest shapes and spins found at each charge, and include the weakly screened energy of charging a sheet in vacuum. Of the band gaps, only the screened hybrid's and G₀W₀'s have that energy too, so a level just beyond another method's edge (a negative depth) can be inside a free sheet's gap. The screened hybrid's depths can be a few tenths of an eV too large, as its gap is mostly wider than G₀W₀'s and lacks spin–orbit coupling. A substrate or a dielectric would narrow the gap, and make donors and acceptors shallower. A carrier spreads over the cell if its mean weight on the outer half of the atoms is over 60% of that on all. A charge that is only such a carrier isn't counted, and a method that doesn't hold a charge has no value for its levels. A defect that is positive at mid-gap acts as a donor, and one that is negative as an acceptor, while a neutral one may still be a deep trap. There two charges are given where a level lies within 0.1 eV, and a neutral defect's spread carrier counts as given up. The screening length is 2π times the in-plane polarisability. One-electron levels are Kohn–Sham eigenvalues above that method's valence band, aligned by the far atoms with no charge correction. They're among the ten bands on either side of the last filled one, less those that spread over the cell. Without spin or spin–orbit coupling each holds two electrons. HSE06's solid reservoirs have r²SCAN+rVV10's cells, which are scaled to its own minimum unless they hold layers, chains or molecules. In a limit that is rich in one of the host's elements, the monolayer sets the other's, and no further compound is considered. A method in which the monolayer is unstable against its elements has no such limits. Heights count from the bent sheet, and nearest atoms are in Å from the defect's middle, with z along the normal. Moments are Hirshfeld's. A small v is a vacancy.", "notes": ["Hf_W(+1) has another spin within 0.05 eV in HSE06, so its spin is undecided.", "Hf_W(0) is counted, in r²SCAN+rVV10 and the runs that start from it, with a net spin of 0 μB.", "Hf_W(0) has another spin within 0.05 eV in HSE06, so its spin is undecided.", "At the charge +2, HSE06 didn't hold a further hole at the defect."], "host_values": {"lattice_constants_Å": {"HSE06": [3.353], "r²SCAN+rVV10": [3.365], "rev-vdW-DF2": [3.37]}, "bonds_in_HSE06_Å": {"W–Se": [2.54]}, "band_gap_eV": {"HSE06": 1.79, "screened hybrid": 2.29, "r²SCAN+rVV10": 1.46, "rev-vdW-DF2": 1.37, "r²SCAN+rVV10 with spin–orbit coupling": 1.17}, "valence_band_from_the_vacuum_eV": {"HSE06": -5.56, "screened hybrid": -5.84, "r²SCAN+rVV10": -5.44, "rev-vdW-DF2": -5.41, "r²SCAN+rVV10 with spin–orbit coupling": -5.17}, "static_screening_length_in_r²SCAN+rVV10_Å": 45.5, "formation_energy_eV_per_formula_unit": {"HSE06": -1.91, "r²SCAN+rVV10": -1.59, "rev-vdW-DF2": -1.45}}, "formation_energy_when_neutral_eV": {"caution": "Some of these results are doubtful; see the notes after them.", "from hcp Hf and bcc W": {"HSE06": -1.23, "r²SCAN+rVV10": -1.43, "rev-vdW-DF2": -1.09}, "on the two limits": "They are lower bounds, since a guest's own compounds with the host's elements may form first, which can raise them by several eV.", "W-rich, with Hf from hcp Hf": {"HSE06": -1.23, "r²SCAN+rVV10": -1.43, "rev-vdW-DF2": -1.09}, "Se-rich, with Hf from hcp Hf": {"HSE06": -3.14, "r²SCAN+rVV10": -3.01, "rev-vdW-DF2": -2.53}, "notes_on_the_results": {"caution": ["At the charge 0, r²SCAN+rVV10 has another shape or spin than HSE06, and rev-vdW-DF2 starts from that."]}}, "charge_with_the_Fermi_level_at_mid_gap": {"HSE06": "-1", "screened hybrid": "-1", "r²SCAN+rVV10": "-1", "rev-vdW-DF2": "-1"}, "charges_stable_within_the_gap": {"HSE06": [0, -1, -2], "screened hybrid": [1, 0, -1, -2]}, "charge_transition_levels": [{"transition": "(+1/0)", "caution": "Some of these results are doubtful; see the notes after them.", "from_the_vacuum_eV": {"HSE06": -5.62, "screened hybrid": -5.63, "r²SCAN+rVV10": -5.59, "rev-vdW-DF2": -5.59}, "above_the_valence_band_eV": {"HSE06": -0.06, "screened hybrid": 0.21, "r²SCAN+rVV10": -0.16, "rev-vdW-DF2": -0.18}, "below_the_conduction_band_eV": {"HSE06": 1.85, "screened hybrid": 2.08, "r²SCAN+rVV10": 1.61, "rev-vdW-DF2": 1.55}, "notes_on_the_results": {"caution": ["The defect overlaps its images, so this value depends on the cell's size. In r²SCAN+rVV10 it moves by -0.15 eV from Γ to the zone's boundary. At the charge 0, r²SCAN+rVV10 has another shape or spin than HSE06, and rev-vdW-DF2 starts from that."]}}, {"transition": "(0/-1)", "caution": "Some of these results are doubtful; see the notes after them.", "from_the_vacuum_eV": {"HSE06": -4.81, "screened hybrid": -4.83, "r²SCAN+rVV10": -4.82, "rev-vdW-DF2": -4.88, "r²SCAN+rVV10 with spin–orbit coupling": -4.71}, "above_the_valence_band_eV": {"HSE06": 0.75, "screened hybrid": 1.02, "r²SCAN+rVV10": 0.62, "rev-vdW-DF2": 0.53, "r²SCAN+rVV10 with spin–orbit coupling": 0.45}, "below_the_conduction_band_eV": {"HSE06": 1.04, "screened hybrid": 1.27, "r²SCAN+rVV10": 0.84, "rev-vdW-DF2": 0.84, "r²SCAN+rVV10 with spin–orbit coupling": 0.71}, "notes_on_the_results": {"caution": ["At the charge 0, r²SCAN+rVV10 has another shape or spin than HSE06, and rev-vdW-DF2 starts from that."]}}, {"transition": "(-1/-2)", "from_the_vacuum_eV": {"HSE06": -3.95, "screened hybrid": -3.96, "r²SCAN+rVV10": -3.93, "rev-vdW-DF2": -3.97, "r²SCAN+rVV10 with spin–orbit coupling": -3.9}, "above_the_valence_band_eV": {"HSE06": 1.62, "screened hybrid": 1.89, "r²SCAN+rVV10": 1.5, "rev-vdW-DF2": 1.43, "r²SCAN+rVV10 with spin–orbit coupling": 1.27}, "below_the_conduction_band_eV": {"HSE06": 0.18, "screened hybrid": 0.4, "r²SCAN+rVV10": -0.05, "rev-vdW-DF2": -0.07, "r²SCAN+rVV10 with spin–orbit coupling": -0.1}}], "agreement_of_the_methods": "HSE06, r²SCAN+rVV10 and rev-vdW-DF2 agree on the sign of the formation energy from the elements, and span 0.34 eV, or 24% of the largest. HSE06, screened hybrid, r²SCAN+rVV10 and rev-vdW-DF2 agree on its charge at mid-gap. From the vacuum, the 4 functionals' (+1/0) levels span 0.04 eV, or 2% of HSE06's gap. From the vacuum, the 4 functionals' (0/-1) levels span 0.07 eV, or 4% of HSE06's gap. From the vacuum, the 4 functionals' (-1/-2) levels span 0.04 eV, or 2% of HSE06's gap.", "states": [{"charge": 1, "method": "HSE06", "net_spin_μB": 3, "structure": "One Hf lies on a site of W, with 6 Se at 2.65 Å and 6 W at 3.46 Å.", "largest_moments_μB": ["W 0.33", "W 0.33", "W 0.33", "W 0.33", "W 0.33", "W 0.33", "Hf 0.29"], "Bader_charges_e": ["Hf +1.93"], "one_electron_levels_in_the_gap_eV": {"HSE06": ["1.54: up, empty, 81% on W, 19% on Se", "0.50 (×2): down, empty, 63% on W, 29% on Se, 8% on Hf", "0.75: down, empty, 54% on W, 34% on Se, 12% on Hf"]}, "charge_correction_eV": 0.68, "nearest_atoms": ["Hf 0.00 0.00 0.00", "Se 0.00 2.07 1.65", "Se 0.00 2.07 -1.65", "Se 1.79 -1.03 1.65", "Se 1.79 -1.03 -1.65", "Se -1.79 -1.03 1.66", "Se -1.79 -1.03 -1.65", "W -1.70 3.02 0.00", "W 1.77 -2.98 0.00", "W 3.46 -0.04 0.00", "W 1.70 3.02 0.00", "W -3.46 -0.04 0.00", "W -1.77 -2.98 0.00"], "next_states_found": [{"higher_by_eV": {"HSE06": 0.01}, "net_spin_μB": 1, "structure": "One Hf lies on a site of W, with 6 Se at 2.65 Å and 6 W at 3.46 Å. Its moments are opposed (a broken-symmetry state), so this isn't a true gap between multiplets."}]}, {"charge": 0, "method": "HSE06", "net_spin_μB": 2, "structure": "One Hf lies on a site of W, with 6 Se at 2.63 (×4) and 2.67 (×2) Å and 6 W at 3.37 (×2), 3.45 (×2) and 3.50 (×2) Å.", "largest_moments_μB": ["W 0.35", "W 0.35", "W 0.31", "W 0.30", "Hf 0.20"], "Bader_charges_e": ["Hf +1.91"], "one_electron_levels_in_the_gap_eV": {"HSE06": ["0.63: down, empty, 62% on W, 30% on Se, 8% on Hf", "0.79: down, empty, 55% on W, 34% on Se, 11% on Hf"], "r²SCAN+rVV10 with spin–orbit coupling": ["0.04 (×2): filled", "0.20 (×2): empty"]}, "nearest_atoms": ["Hf 0.00 0.00 0.00", "Se 0.00 2.10 1.64", "Se 1.79 -0.98 1.67", "Se 0.00 2.10 -1.65", "Se 1.79 -0.98 -1.67", "Se -1.79 -0.98 1.67", "Se -1.79 -0.98 -1.66", "W 1.69 -2.91 0.00", "W -1.69 -2.91 0.00", "W -3.45 -0.01 0.00", "W 3.45 -0.01 0.00", "W -1.69 3.06 0.00", "W 1.69 3.06 0.00"], "next_states_found": [{"higher_by_eV": {"HSE06": 0.0}, "net_spin_μB": 0, "structure": "One Hf lies on a site of W, with 6 Se at 2.63 (×4) and 2.66 (×2) Å and 6 W at 3.37 (×2), 3.45 (×2) and 3.50 (×2) Å. Its moments are opposed (a broken-symmetry state), so this isn't a true gap between multiplets."}]}, {"charge": -1, "method": "HSE06", "net_spin_μB": 1, "structure": "One Hf lies 0.06 Å sideways from a site of W, with 6 Se at 2.61 (×2) and 2.66 (×4) Å and 6 W at 3.36 (×2), 3.41 (×2) and 3.49 (×2) Å.", "largest_moments_μB": ["W 0.32", "W 0.32", "Hf 0.10", "W 0.05", "W 0.05"], "Bader_charges_e": ["Hf +1.89"], "one_electron_levels_in_the_gap_eV": {"HSE06": ["0.12: up, filled, 64% on W, 32% on Se", "0.21: up, filled, 57% on W, 33% on Se, 10% on Hf", "0.18: down, filled, 67% on W, 28% on Se, 5% on Hf", "0.23: down, filled, 61% on W, 31% on Se, 8% on Hf", "0.86: down, empty, 57% on W, 33% on Se, 10% on Hf"], "r²SCAN+rVV10 with spin–orbit coupling": ["0.04: filled", "0.14: filled", "0.18: filled", "0.29: empty"]}, "charge_correction_eV": 0.73, "nearest_atoms": ["Hf 0.00 0.00 0.01", "Se 1.73 -1.00 1.69", "Se 1.73 -1.00 -1.68", "Se -0.05 2.08 -1.65", "Se -1.82 -0.99 -1.65", "Se -0.05 2.08 1.66", "Se -1.83 -1.00 1.66", "W 1.65 -2.93 0.00", "W 3.36 0.03 0.00", "W 1.66 2.98 0.00", "W -1.75 -2.93 0.00", "W -1.73 3.04 0.00", "W -3.49 -0.03 0.00"]}, {"charge": -2, "method": "HSE06", "net_spin_μB": 0, "structure": "One Hf lies on a site of W, with 6 Se at 2.64 Å and 6 W at 3.41 Å.", "Bader_charges_e": ["Hf +1.87"], "one_electron_levels_in_the_gap_eV": {"HSE06": ["0.30 (×2): filled, 64% on W, 30% on Se, 6% on Hf", "0.43: filled, 54% on W, 35% on Se, 11% on Hf"], "r²SCAN+rVV10 with spin–orbit coupling": ["0.25 (×4): filled"]}, "charge_correction_eV": 2.92, "nearest_atoms": ["Hf 0.00 0.00 0.01", "Se -1.76 -1.02 -1.67", "Se 0.00 2.03 -1.67", "Se 1.76 -1.02 -1.67", "Se 0.00 2.04 1.68", "Se -1.77 -1.02 1.68", "Se 1.76 -1.02 1.68", "W 1.70 2.95 0.00", "W 1.71 -2.95 0.01", "W -3.41 -0.01 0.00", "W -1.71 -2.95 0.00", "W -1.70 2.96 0.00", "W 3.41 -0.01 0.01"]}], "run_times": ["r²SCAN+rVV10 single point in our DFT code (48 atoms): 22 s on 4 vCPUs (AMD EPYC).", "r²SCAN+rVV10 rough relaxations of the search, up to eight in turn, in our DFT code, 15 runs (48 atoms): 65 to 1,595 s each on 4 vCPUs (AMD EPYC 9755).", "relaxations with a learned potential, and not DFT (48 atoms): 3 s on one shared H100.", "r²SCAN+rVV10 single point in our DFT code, 6 runs (108 atoms): 34 to 179 s each on 16 vCPUs (AMD EPYC, AMD EPYC 9755, Intel Xeon Platinum 8488C).", "r²SCAN+rVV10 relaxation in our DFT code, 8 runs (108 atoms): 97 to 315 s each on 16 vCPUs (AMD EPYC 9755).", "HSE06 single point in our DFT code (108 atoms): 14 s on one H200.", "HSE06 relaxation in our DFT code, 9 runs (108 atoms): 13 to 25 s each on one H100.", "HSE06 search for a lower electronic state in our DFT code, 4 runs (108 atoms): 43 to 55 s each on one H100.", "r²SCAN+rVV10 search for a lower electronic state in our DFT code, 4 runs (108 atoms): 475 to 731 s each on 16 vCPUs (AMD EPYC 9755).", "screened hybrid single point in our DFT code (108 atoms): 32 s on one H200.", "screened hybrid single point with a search for a lower electronic state in our DFT code, 4 runs (108 atoms): 45 to 106 s each on one H100.", "rev-vdW-DF2 single point in our DFT code (108 atoms): 33 s on 16 vCPUs (AMD EPYC).", "rev-vdW-DF2 relaxation with a search for a lower electronic state in our DFT code, 4 runs (108 atoms): 121 to 401 s each on 16 vCPUs (AMD EPYC 9755).", "r²SCAN+rVV10 spin–orbit single point in our DFT code (108 atoms): 16 s on one H200.", "r²SCAN+rVV10 spin–orbit single point with a search for a lower electronic state in our DFT code, 4 runs (108 atoms): 22 to 58 s each on one H100."]}